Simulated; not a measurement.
{"fragment": "CHCHCCH", "formula": "C4H3", "face": "Ru(10-15)", "about": "Part of a network of reactions for the thermal atomic layer deposition of Ru on itself. The slab was cut from the crystal at rev-vdW-DF2's lattice (a = 2.711, c = 4.276 Å), and is 7.2 Å thick, with its lowest 50% of atoms held. It has narrow (0001) terraces, between steps of both close-packed sorts. In rev-vdW-DF2's tests of this slab with Cl, CO and an adatom, a finer k-mesh than the energies' moved an energy of adsorption by up to 0.01 eV (0.6%), a wider cell (where the site was the same) by 0.01 eV (0.6%), and more held layers by 0.13 eV (7.0%), where the percentages are of those energies' mean size.", "method": "Plane-wave PAW DFT. rev-vdW-DF2 made the structures and vibrations, from starts that learned potentials proposed, and r²SCAN+rVV10, optB88-vdW and RPBE are single points on those structures. optB88-vdW is close kin to rev-vdW-DF2, so their agreement shows little, and RPBE has no dispersion, so it binds large fragments too weakly. A star marks what is adsorbed. Each fragment is alone in its cell on a clean face, where a film that grows is crowded and rough. Energies are electronic, with no zero-point energy unless they say so. The slab is Ru80, with its lowest 40 atoms held, in a cell of 1.35 nm² by 22.5 Å, with a dipole correction. Its k-mesh is 2×2 shifted for structures and 3×3 for energies, which are extrapolated from a Gaussian smearing of 0.2 eV. Each energy had a search for lower electronic states. rev-vdW-DF2's also tested for a magnet, and the other methods have spin only where it found one. Free molecules and solids were relaxed in rev-vdW-DF2 too, in cells and meshes of their own, and each method has one cutoff for them and the slab. Atoms count as bonded within 1.22 times the sum of their covalent radii plus 0.1 Å, and hollows of different stacking aren't told apart. Wavenumbers are with the slab held still, so by the reduced mass the stretch of a bond to one of its atoms is too low, by up to about half where that atom is much the lighter.", "search": "The learned potential PET-MAD relaxed 112 starts, which were made by docking it at random sites. It then tried 64 changes to the lowest. Another learned potential relaxed 144 more starts. DFT relaxed 5 of the proposed structures.", "known_errors": ["Against 9 binding energies of H, O and small molecules on Ru, Rh and Ir, derived from measurements, the mean absolute error was 0.33 eV (29% of the mean size) in rev-vdW-DF2, 0.49 (43%) in r²SCAN+rVV10, 0.33 (29%) in optB88-vdW and 0.29 (25%) in RPBE. In rev-vdW-DF2, all of them were too strong. RPBE's error is mostly that of NH₃ and two alkanes, which it binds too weakly or not at all. In rev-vdW-DF2, 7 differences between them of over 0.2 eV (0.61 on average) were 25% off, and 100% had the right sign. So rev-vdW-DF2 missed our pass mark (0.2 eV and 25%, with differences under 50% off and 85% right in sign). Trends between faces are barely tested. No measured case had a halogen, a precursor or a large ligand, or was on Mo or a compound.", "A random 75 early fragments were searched again, about three times as hard and from another seed. In rev-vdW-DF2 that found a state over 0.1 eV lower (3% of a mean formation energy) in 6 of them, by at most 0.8 eV. The larger ones among them had had about 50 to 65 starts on PET-MAD, where later ones have 112."], "first_starts_that_became_something_else_on_PET-MAD": {"CHCHCC* + H*": 1}, "formation_energy_eV": {"reaction": "4 CH4(g) → CHCHCCH* + 6.5 H2(g)", "rev-vdW-DF2": 3.16, "r²SCAN+rVV10": 3.48, "optB88-vdW": 3.35, "RPBE": 4.79, "range": "1.63 eV, 44% of their mean size (0.32 eV without RPBE)", "signs": "agree"}, "in_rev-vdW-DF2": {"bonded": "C to 2 Ru (×2); C to 1 Ru; C to 3 Ru", "bonds_to_the_slab_Å": {"C1–Ru(s)": [2.04, 2.16], "C3–Ru(s)": [2.08, 2.45], "C4–Ru(s)": [2.23], "C6–Ru(s)": [2.03, 2.2, 2.24]}, "own_bonds_Å": {"C1–H2": 1.11, "C1–C3": 1.42, "C3–C4": 1.44, "C4–H5": 1.1, "C4–C6": 1.43, "C6–H7": 1.15}, "bader_charge_e": -1.0, "bader_charges_e": {"C1": -0.36, "H2": 0.04, "C3": -0.26, "C4": -0.08, "H5": 0.04, "C6": -0.39, "H7": 0.0}, "work_function_eV": {"clean": 4.87, "with_it": 4.61}, "d_band_centre_of_the_bonded_atoms_when_clean_eV": -1.44, "largest_move_of_a_slab_atom_Å": 0.1, "wavenumbers_cm-1": "207 241 270 326 381 409 450 531 615 699 717 838 961 1060 1122 1191 1225 1334 2476 2894 2993", "poses_and_their_eV_above_it_on_the_structures_mesh": [["C to 2 Ru (×2); C to 1 Ru; C to 3 Ru", 0.0], ["C to 2 Ru (×3); C to 1 Ru", 0.17], ["C to 3 Ru (×2); C to 1 Ru; C to 2 Ru", 0.22], ["C to 2 Ru (×3); C to 1 Ru", 0.29]], "structure_Å": "C1 0.00 0.00 0.94; H2 0.03 0.20 2.03; C3 -1.12 -0.73 0.44; C4 -2.30 -0.97 1.24; H5 -2.44 -0.40 2.16; C6 -3.23 -1.98 0.85; H7 -4.07 -2.13 1.63; Ru(s) 1.11 1.34 -0.13; Ru(s) 1.38 -1.30 -0.09; Ru(s) -0.90 -1.60 -1.43; Ru(s) -3.27 -0.42 -0.69; Ru(s) -2.93 -3.24 -0.72; Ru(s) -5.31 -2.06 0.01"}, "run_times": ["a search for a fragment's poses with the learned potential PET-MAD (87 atoms): 473 s on 16 vCPUs (AMD EPYC).", "relaxations with a learned potential, and not DFT (87 atoms): 20 s on one shared H100.", "rev-vdW-DF2 relaxation of a slab, 6 runs (80 to 87 atoms): 45 to 377 s each on 16 vCPUs (AMD EPYC, Intel Xeon).", "rev-vdW-DF2 single point on a slab, with a search for lower electronic states, 3 runs (80 to 87 atoms): 29 to 482 s each on 16 vCPUs (AMD EPYC).", "r²SCAN+rVV10 single point on a slab, with a search for lower electronic states, 2 runs (80 to 87 atoms): 156 to 472 s each on 16 vCPUs (AMD EPYC, Intel Xeon).", "optB88-vdW single point on a slab, with a search for lower electronic states, 2 runs (80 to 87 atoms): 54 to 97 s each on 16 vCPUs (AMD EPYC).", "RPBE single point on a slab, with a search for lower electronic states, 2 runs (80 to 87 atoms): 37 to 66 s each on 16 vCPUs (AMD EPYC).", "rev-vdW-DF2 force constants of an adsorbate by finite differences in the DFT code, 2 runs (87 atoms): 347 to 691 s each on 16 vCPUs (AMD EPYC)."]}